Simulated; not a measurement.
{"formula": "YFeTeO6", "space_group": "P-31c", "property": "relaxed structure and formation energy", "method": {"name": "r²SCAN+U (U = 2.5 eV on Fe)", "program": "dft", "known_error": "On oxides and halides with a U in our tests, it missed measured formation enthalpies by 0.03 eV per atom and volumes by 1% on average. Its competing phases and elements may have used any of our builds. Put on one zero, their energies agreed within 0.13 meV per atom in nine of ten, but about one magnetic run in fifty ended in another state."}, "notes": ["A learned potential took the relaxation's first steps, and DFT finished it. No distortion of lower symmetry was looked for, except any that an order of spins or orbitals brings, so the crystal may be unstable against one.", "The values with spin–orbit coupling rest on a further run, with no atom moved and the spins started along c. All the others leave it out.", "The hull is built from a list of measured and predicted phases of these elements, in the same method. Most of those were relaxed by a learned potential and then loosely by DFT, which in a few left the potential's cell as it was.", "The energies of the metals with a U, and of O₂, F₂ and Cl₂, each have a shift that is fitted to measured formation enthalpies.", "Our list of phases has no other structure of this formula, so none was compared.", "Its gap is called direct or indirect in the zone of the magnetic cell, which is twice as large as the crystal's primitive cell and folds its bands.", "In our tests on oxides, the gap in r²SCAN with a U missed measured ones by 0.5 eV on average, and was about as often too wide as too narrow.", "r²SCAN+U can choose the wrong magnetic order, or give one to a crystal that really has none."], "structure": {"cell": {"a": 5.164, "c": 9.707}, "sites": [["Y", "2b", 0, 0, 0], ["Fe", "2c", "1/3", "2/3", 0.25], ["Te", "2d", "2/3", "1/3", 0.25], ["O", "12i", 0.0146, 0.3679, 0.6393]], "relaxed_in": "r²SCAN+U (U = 2.5 eV on Fe)", "before_relaxation": {"source": "a guess, made by putting other elements into another crystal's structure, and relaxing or resizing it with learned potentials", "space_group": "P-31c", "cell": {"a": 5.069, "c": 9.836}, "sites": [["Y", "2b", 0, 0, 0], ["Fe", "2c", "1/3", "2/3", 0.25], ["Te", "2d", "2/3", "1/3", 0.25], ["O", "12i", 0.0059, 0.3649, 0.6407]]}}, "values": {"formation_energy_eV_per_atom": -2.199, "energy_above_hull_meV_per_atom": 0, "band_gap_eV": 2.81, "gap_is_direct": false, "least_direct_gap_eV": 2.85, "density_g_per_cm3": 5.46, "volume_Å3_per_atom": 12.46, "magnetic_order": "antiferromagnetic", "kind_of_order_is_decided_in_this_method": true, "net_moment_μB_per_formula_unit": 0.0, "formation_energy_with_spin_orbit_eV_per_atom": -2.191, "band_gap_with_spin_orbit_eV": 2.8, "dimensions_of_bonding": 3, "is_polar": false, "nearest_neighbours_Å": {"Te–O": 1.92, "Fe–O": 2.02, "Y–O": 2.3}, "neighbours": {"Y": "6 O at 2.30 Å [YO₆ octahedron]", "Fe": "6 O at 2.02 Å [FeO₆ octahedron, angles 79 to 94°]", "Te": "6 O at 1.92 Å [TeO₆ octahedron, angles 84 to 92°]", "O": "1 Te at 1.92 Å, 1 Fe at 2.02 Å (Te–O–Fe 98°) and 1 Y at 2.30 Å"}, "shortest_distances_of_other_pairs_Å": {"Y–Fe": 3.84}, "lowest_mixture_of_other_formulas": [{"formula": "Fe2TeO6", "space_group": "P4_2/mnm", "share_of_atoms": 0.5, "formation_energy_eV_per_atom": -1.507, "structure_is_from": "the Materials Project"}, {"formula": "Y2TeO6", "space_group": "P2_12_12_1", "share_of_atoms": 0.5, "formation_energy_eV_per_atom": -2.888, "structure_is_from": "the Materials Project"}], "energy_above_that_mixture_meV_per_atom": -2}, "notes_on_the_results": {"notes": ["Through its 6 O, Y shares corners with 6 Fe and 6 Te. Through its 6 O, Fe shares edges with 3 Te, and corners with 6 Y. Through its 6 O, Te shares edges with 3 Fe, and corners with 6 Y.", "The formation energy is relative to hcp Y (ferromagnetic in r²SCAN, unlike the real metal; the moments lower that metal by about 40 meV per Y atom), Fe's fitted energy, trigonal Te and O₂'s fitted energy.", "The relaxed crystal is itself among the listed phases, one built by analogy with a form of LaFeTeO₆.", "Occupations of the d shells' natural orbitals, out of 1 for each spin, with U = 2.5 eV on Fe: Fe, majority 1.00 × 3, 0.99 × 2 and minority 0.26 × 2, 0.08 × 2, 0.07."]}, "run_times": {"relaxation_and_ground_state": ["The learned potential PET-OMat, first guess at the structure, which DFT may not use (18 atoms): 9 s on 4 vCPUs (AMD EPYC).", "r²SCAN+U single point, 6 runs: from 9 s (18 atoms, 32 k-points, light settings) to 50 s (18 atoms, 32 k-points, spin-polarised, light settings) on 4 vCPUs (AMD EPYC), summing to 2.4 min.", "r²SCAN+U single point, 6 runs (spin-polarised): from 11 s (36 atoms, 16 k-points, light settings) to 50 s (36 atoms, 128 k-points) on 16 vCPUs (AMD EPYC), summing to 1.8 min.", "r²SCAN+U relaxation, 2 runs (18 atoms, 48 k-points, spin-polarised): 11 s (6 steps) and 16 s (5 steps) on 16 vCPUs (AMD EPYC).", "r²SCAN+U search for the lowest filling of the orbitals (18 atoms, 12 k-points, spin-polarised, light settings): 2.5 min on 4 vCPUs (AMD EPYC).", "r²SCAN+U single point with band energies, 4 runs (36 atoms, spin-polarised): from 20 s (16 k-points, bands at 14 k-points) to 72 s (128 k-points, bands at 34 k-points) on 16 vCPUs (AMD EPYC), summing to 3.8 min.", "r²SCAN+U+SOC single point with band energies (36 atoms, 16 k-points, bands at 14 k-points): 4.6 min on 16 vCPUs (AMD EPYC).", "Together these used 3.2 vCPU-hours."]}}